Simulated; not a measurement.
{"material": "amorphous SiO₂/largely crystalline HfO₂ with an oxide layer of 50% Dy and 50% Zr, at 3.6×10¹⁴ cations/cm²", "family": "thinner and thicker dipole layers between amorphous silica and largely crystalline hafnia", "design": {"dopant": "Dy", "codopant": "Zr", "share": 50, "cations": 4}, "added_cations_1e14_per_cm2": {"Dy": 1.81, "Zr": 1.81}, "method": "Learned potentials made this structure. NEP89 quenched the two films, and PET-MAD relaxed them, and then, with every mass set to 25 u, melted the middle of the stack at 5000 K, held it at 3200 K for 4.5 ps, cooled it to 1400 K in 9 ps and then to 100 K, and relaxed it. r²SCAN in our DFT code at 500 eV (PAW, Γ point, dipole correction) then relaxed it for up to 12 steps, towards 0.12 eV/Å. Atoms tagged 0 stayed where the potentials put them, and those tagged 2 moved as one body. The undoped stacks' and crystalline oxides' values were calculated beforehand in our DFT code, with the same PAW files. A threshold shift is the vacuum step of a blank, which is the same stack with a layer of HfO₂, less this stack's. The learned potential is poor for open 4f shells, so it melted Y in place of Dy, and only the DFT relaxation tells the two apart. There Dy is trivalent, with its 4f electrons held in the core, so their levels are left out of the gap. The blank's layer has as many cations as this one. What HSE06 adds to the blank is taken from a blank with eight. No cell was tested for whether bonds still join the silica to the hafnia.", "check_against_measurements": "At this dose the method failed its check. With La, Al and Y, mean shifts from the blank were 0.165 V off, where predicting no shift gives 0.166, though the three came out in the measured order. From the stack with no layer, which wasn't the check's zero, they were 0.05 V off. The measured values were interpolated or scaled from other doses, and the other elements and quantities are unchecked at this one. Measured with Dy alone, in other stacks: about −0.25 V from a 1 nm cap, of which an unknown share reached the interface (Van Elshocht et al., Journal of Vacuum Science and Technology B 27, 209, 2009). No measured shift was compared for Zr.", "limits": "There is no silicon channel, gate metal or fixed charge, and the layer was put at the interface by hand. The potentials have no explicit long-range electrostatics. PET-MAD's energies favour large dipoles more than r²SCAN's do, so it probably exaggerates differences between layers. The slab's free faces can set its gap. The melt's height is fixed by an assumed volume for each oxide, which the added thickness mostly repeats.", "note": "This is one small glass. Its step scatters from glass to glass by 0.6 to 1.2 V, depending on the layer, so only the mean of many is a prediction. A state's shares are as our DFT code divides it among the atoms, and another division would give other shares.", "caution": "Some of these results are doubtful; see the notes after them.", "zero_of_the_shifts": "The blank only adds HfO₂ to HfO₂, which should shift nothing, yet its vacuum step lies 0.21 ± 0.05 V from that of the stack with no layer, for an unknown cause. So the zero of these shifts is unsure by about that much, and those from the blank were mostly more negative than the measured ones. This layer's mean shift is negative from the blank and positive from the stack with no layer, so the calculation doesn't show which way it moves a threshold.", "threshold_shift_of_all_cells_V": {"mean": -0.064, "standard_error": 0.065, "cells": 128, "mean_from_the_stack_with_no_layer": 0.15}, "r2SCAN": {"vacuum_step_hafnia_less_silica_eV": -1.98, "slab_gap_eV": 3.782, "highest_filled_state_shares": {"O": 0.95, "Si": 0.03, "Hf": 0.0, "Dy": 0.01, "Zr": 0.0}, "lowest_empty_state_shares": {"O": 0.38, "Si": 0.0, "Hf": 0.61, "Dy": 0.0, "Zr": 0.0}, "threshold_shift_V": 0.651, "largest_force_left_eV_per_angstrom": 0.324, "dopants": {"Dy": {"effective_coordination_number": 4.92, "oxygen_bond_angstrom": 2.232, "share_of_its_oxygens_on_Si": 0.45, "share_of_its_oxygens_on_Hf": 0.55}, "Zr": {"effective_coordination_number": 5.08, "oxygen_bond_angstrom": 2.062, "share_of_its_oxygens_on_Si": 0.4, "share_of_its_oxygens_on_Hf": 0.6}}, "Si_O_Si_bridges": 41, "oxygens_on_one_Si": 14, "O_O_bonds": 0}, "structure_from_the_learned_potentials": {"cell_angstrom": [10.5, 10.5, 28.0], "elements": "O Si O O Si O O O Si O O O Si Si O O Si O O Si Si Si O O O O O O O Si Si O O Si O Si Si O Si O O O O O O O Si O O Si O Si O Si O Si O O O Si O O O Si O O Si Si O O O O O O Hf O O Hf O Hf O Hf O O Hf O O O O O O Hf O O Hf Hf O O Hf O Hf O O O O O O Hf Hf Hf O Hf O Hf Hf O Hf O O O O Hf O O O Hf Hf O O Hf O O O Hf O O Hf O O O Hf O O O O O Dy O O Zr O O O Dy Zr", "tags": "11101001111001111000000001101101110011010000100011111010011010010000101122212222121121212211212111112211211111222112112211221221122212111222122111111111111", "positions_angstrom": [[9.268, 9.631, 10.516], [6.736, 2.931, 13.167], [5.976, 6.163, 9.202], [5.727, 4.44, 7.485], [1.533, 8.486, 11.895], [9.86, 3.636, 6.086], [4.069, 10.345, 7.824], [7.523, 7.719, 10.469], [10.47, 1.728, 16.836], [6.905, 3.835, 9.848], [5.865, 5.94, 11.809], [3.89, 1.062, 5.482], [5.192, 7.603, 6.27], [4.793, 1.46, 11.668], [1.004, 5.221, 10.668], [3.164, 5.898, 9.379], [1.59, 6.294, 9.585], [2.062, 2.992, 5.834], [9.553, 6.292, 6.244], [6.739, 4.906, 8.643], [4.602, 10.347, 6.279], [10.162, 10.208, 6.712], [0.714, 2.523, 8.022], [4.682, 3.587, 5.398], [3.867, 2.398, 7.74], [4.873, 2.697, 15.506], [0.309, 8.297, 18.318], [0.279, 1.008, 5.914], [8.863, 2.139, 9.449], [8.479, 8.657, 9.56], [3.622, 2.554, 6.121], [1.513, 7.675, 10.466], [5.328, 2.811, 12.367], [6.104, 7.421, 11.182], [6.201, 0.14, 6.446], [4.479, 6.776, 9.113], [0.798, 2.658, 14.099], [0.565, 1.585, 10.525], [4.22, 1.172, 8.766], [2.738, 0.939, 9.431], [7.399, 4.626, 5.51], [4.439, 8.884, 5.572], [8.222, 4.952, 7.957], [5.248, 6.187, 5.475], [5.192, 1.388, 10.033], [1.017, 6.368, 7.951], [5.783, 4.693, 5.893], [9.318, 7.638, 8.579], [0.617, 1.277, 13.361], [10.43, 4.872, 11.872], [1.65, 10.025, 11.432], [2.058, 0.951, 10.859], [10.326, 2.6, 15.455], [8.778, 4.847, 6.41], [3.166, 1.621, 11.825], [7.301, 9.563, 6.949], [8.658, 9.953, 6.17], [0.55, 3.905, 13.055], [7.042, 2.975, 17.856], [10.303, 7.266, 7.335], [7.836, 2.429, 11.97], [10.142, 0.188, 8.266], [4.367, 7.405, 7.64], [8.197, 3.152, 10.534], [7.586, 9.566, 8.552], [0.325, 8.695, 6.681], [10.347, 1.604, 9.033], [0.586, 2.57, 6.406], [9.275, 4.235, 10.96], [6.732, 8.081, 6.547], [6.275, 8.121, 12.666], [4.766, 7.875, 10.315], [8.798, 9.438, 20.588], [5.298, 6.715, 20.787], [1.799, 8.19, 22.173], [6.649, 10.267, 16.038], [3.54, 1.794, 22.597], [0.045, 0.353, 21.067], [5.291, 4.186, 20.591], [0.045, 5.602, 21.074], [4.883, 0.981, 17.282], [5.3, 8.189, 22.178], [3.545, 5.286, 19.006], [3.524, 10.322, 19.006], [7.046, 0.351, 21.074], [9.74, 6.089, 12.666], [7.044, 1.791, 22.602], [1.609, 5.438, 16.871], [0.048, 9.485, 22.54], [1.796, 6.715, 20.785], [5.294, 8.265, 14.889], [6.528, 1.714, 16.244], [1.795, 1.466, 20.781], [5.388, 5.252, 16.775], [8.792, 2.938, 22.178], [1.761, 9.698, 18.285], [8.498, 7.929, 17.526], [7.502, 6.847, 14.985], [3.358, 1.408, 15.959], [5.457, 0.212, 12.425], [1.792, 2.937, 22.174], [7.051, 9.485, 22.55], [8.343, 9.477, 13.699], [10.47, 2.926, 18.01], [3.548, 7.045, 22.597], [3.672, 10.405, 14.776], [8.776, 5.368, 16.985], [5.195, 4.186, 18.406], [5.88, 6.298, 13.762], [10.396, 6.692, 17.198], [0.044, 1.79, 22.598], [3.546, 5.602, 21.072], [8.797, 6.716, 20.786], [3.35, 8.398, 14.865], [1.802, 4.266, 18.462], [8.795, 1.468, 20.785], [8.7, 4.086, 18.466], [2.609, 8.733, 16.736], [3.55, 9.487, 22.548], [0.049, 7.043, 22.601], [3.331, 3.228, 17.593], [8.965, 9.695, 18.38], [5.303, 9.436, 20.592], [5.296, 1.464, 20.788], [7.146, 0.006, 18.926], [8.799, 8.189, 22.175], [7.045, 5.601, 21.075], [10.486, 5.355, 18.961], [5.698, 7.964, 17.762], [3.545, 0.352, 21.071], [7.036, 4.233, 22.552], [1.802, 9.436, 20.587], [10.476, 7.375, 15.369], [5.292, 2.939, 22.176], [9.178, 0.741, 16.976], [0.097, 0.217, 19.022], [5.379, 9.777, 18.319], [8.786, 4.188, 20.594], [7.05, 7.041, 22.602], [1.792, 4.186, 20.591], [6.978, 6.674, 16.99], [0.038, 4.233, 22.548], [3.541, 4.236, 22.549], [7.024, 1.718, 14.26], [3.959, 6.211, 14.409], [6.742, 4.386, 13.851], [3.463, 4.572, 15.6], [2.627, 8.14, 13.014], [6.982, 5.378, 18.898], [6.361, 9.812, 14.004], [0.116, 8.586, 12.709], [1.452, 0.928, 16.907], [2.284, 2.843, 14.814], [9.687, 0.105, 12.3], [9.249, 7.566, 13.88]]}, "structure_after_r2SCAN": {"cell_angstrom": [10.5, 10.5, 28.0], "elements": "O Si O O Si O O O Si O O O Si Si O O Si O O Si Si Si O O O O O O O Si Si O O Si O Si Si O Si O O O O O O O Si O O Si O Si O Si O Si O O O Si O O O Si O O Si Si O O O O O O Hf O O Hf O Hf O Hf O O Hf O O O O O O Hf O O Hf Hf O O Hf O Hf O O O O O O Hf Hf Hf O Hf O Hf Hf O Hf O O O O Hf O O O Hf Hf O O Hf O O O Hf O O Hf O O O Hf O O O O O Dy O O Zr O O O Dy Zr", "tags": "11101001111001111000000001101101110011010000100011111010011010010000101122212222121121212211212111112211211111222112112211221221122212111222122111111111111", "positions_angstrom": [[9.292, 9.692, 10.465], [6.831, 2.695, 13.064], [6.026, 6.222, 9.165], [5.727, 4.44, 7.485], [1.581, 8.451, 11.795], [9.86, 3.636, 6.086], [4.069, 10.345, 7.824], [7.535, 7.841, 10.572], [10.62, 1.579, 16.487], [6.889, 3.825, 9.84], [6.158, 5.837, 11.68], [3.89, 1.062, 5.482], [5.192, 7.603, 6.27], [4.805, 1.305, 11.633], [1.05, 4.921, 10.388], [3.214, 5.826, 9.331], [1.624, 6.164, 9.512], [2.062, 2.992, 5.834], [9.553, 6.292, 6.244], [6.739, 4.906, 8.643], [4.602, 10.347, 6.279], [10.162, 10.208, 6.712], [0.714, 2.523, 8.022], [4.682, 3.587, 5.398], [3.867, 2.398, 7.74], [5.096, 2.482, 15.192], [0.313, 8.182, 18.034], [0.279, 1.008, 5.914], [8.872, 2.187, 9.355], [8.496, 8.685, 9.551], [3.622, 2.554, 6.121], [1.471, 7.426, 10.519], [5.402, 2.647, 12.312], [6.101, 7.377, 11.144], [6.201, 0.14, 6.446], [4.479, 6.776, 9.113], [1.025, 2.394, 13.771], [0.537, 1.465, 10.523], [4.22, 1.172, 8.766], [2.729, 1.122, 9.416], [7.399, 4.626, 5.51], [4.439, 8.884, 5.572], [8.222, 4.952, 7.957], [5.248, 6.187, 5.475], [5.232, 1.258, 10.019], [1.017, 6.368, 7.951], [5.783, 4.693, 5.893], [9.318, 7.638, 8.579], [0.779, 1.02, 13.027], [10.598, 4.71, 11.695], [2.027, 9.797, 11.074], [2.065, 0.866, 10.842], [10.516, 2.408, 15.08], [8.778, 4.847, 6.41], [3.198, 1.491, 11.842], [7.301, 9.563, 6.949], [8.658, 9.953, 6.17], [0.763, 3.675, 12.786], [7.275, 2.919, 17.491], [10.303, 7.266, 7.335], [7.895, 2.244, 11.824], [10.142, 0.188, 8.266], [4.367, 7.405, 7.64], [8.201, 3.137, 10.467], [7.586, 9.566, 8.552], [0.325, 8.695, 6.681], [10.347, 1.604, 9.033], [0.586, 2.57, 6.406], [9.228, 4.212, 11.019], [6.732, 8.081, 6.547], [5.925, 7.993, 12.671], [4.724, 7.813, 10.35], [8.94, 9.349, 20.147], [5.441, 6.626, 20.346], [1.942, 8.1, 21.732], [6.711, 10.032, 16.016], [3.683, 1.705, 22.156], [0.187, 0.264, 20.626], [5.434, 4.097, 20.15], [0.188, 5.513, 20.633], [5.162, 1.12, 17.184], [5.443, 8.1, 21.737], [3.711, 5.141, 18.552], [3.632, 10.21, 18.488], [7.189, 0.262, 20.633], [10.186, 6.031, 12.494], [7.186, 1.702, 22.161], [1.746, 5.298, 16.401], [0.191, 9.396, 22.099], [1.939, 6.626, 20.344], [5.576, 7.768, 15.109], [6.813, 1.523, 16.075], [1.937, 1.376, 20.34], [5.53, 5.107, 16.304], [8.935, 2.849, 21.737], [1.843, 9.515, 17.913], [8.594, 7.884, 17.025], [7.753, 6.664, 14.546], [3.621, 1.258, 15.807], [5.484, 0.073, 12.406], [1.935, 2.848, 21.733], [7.194, 9.396, 22.109], [8.257, 9.306, 13.506], [10.63, 2.817, 17.606], [3.69, 6.956, 22.156], [4.125, 10.05, 14.873], [8.925, 5.354, 16.577], [5.386, 4.064, 17.956], [6.045, 6.028, 13.628], [10.537, 6.63, 16.789], [0.187, 1.701, 22.157], [3.688, 5.513, 20.631], [8.94, 6.626, 20.345], [3.526, 8.041, 14.745], [1.941, 4.181, 18.019], [8.938, 1.379, 20.344], [8.875, 4.069, 18.028], [2.579, 8.325, 16.462], [3.693, 9.398, 22.108], [0.192, 6.954, 22.16], [3.385, 3.061, 17.154], [9.061, 9.576, 17.967], [5.446, 9.347, 20.151], [5.439, 1.375, 20.347], [7.3, -0.037, 18.548], [8.942, 8.1, 21.734], [7.188, 5.512, 20.634], [10.656, 5.272, 18.533], [5.851, 7.783, 17.754], [3.688, 0.262, 20.63], [7.178, 4.144, 22.111], [1.945, 9.347, 20.146], [10.645, 7.431, 15.043], [5.435, 2.85, 21.736], [9.235, 0.689, 16.576], [0.209, 0.127, 18.573], [5.55, 9.674, 17.938], [8.929, 4.099, 20.153], [7.192, 6.952, 22.162], [1.935, 4.097, 20.15], [6.994, 6.712, 16.555], [0.18, 4.144, 22.107], [3.684, 4.147, 22.108], [7.246, 1.452, 14.08], [4.032, 6.047, 14.078], [6.912, 4.14, 13.734], [3.57, 4.328, 15.182], [2.597, 8.104, 13.007], [7.097, 5.289, 18.464], [6.319, 9.567, 13.955], [0.145, 8.749, 12.503], [1.569, 0.714, 16.515], [2.51, 2.521, 14.48], [9.435, 0.206, 12.25], [9.417, 7.501, 13.564]]}, "notes_on_the_results": {"known_limit": "Where our DFT code holds a lanthanide's 4f shell in the core, it uses pslibrary's PAW files with an added f projector. That projector was set by agreement with VASP, so a repeat in VASP isn't wholly independent. "}, "run_times": ["melt and quench of 2 cells with the learned potential PET-MAD, 64 runs (155 atoms): 1,913 to 5,503 s each on 4 vCPUs (AMD EPYC, Intel Xeon).", "r²SCAN relaxation in our DFT code, 128 runs (155 atoms): 96 to 713 s each on 16 vCPUs (AMD EPYC, Intel Xeon).", "HSE06 single point in our DFT code, 4 runs (155 atoms): 552 to 812 s each on 16 vCPUs (AMD EPYC)."]}